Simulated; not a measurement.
{"formula": "Sr2WO5", "space_group": "Pnma", "property": "surface energy and band edges", "of": {"face": "(1 0 0)", "termination": "2 O, with Sr (out of SrW) at 0.16 Å, O at 0.48 Å, W (out of SrW) at 1.10 Å and O at 2.16 Å beneath it as cut"}, "method": {"name": "r²SCAN on a slab, with HSE06 for the band edges that are marked so", "program": "dft", "known_error": "In our tests on ten faces, ionisation energies were on average 0.4 eV off in HSE06 and 0.8 in r²SCAN, and up to 1.1 and 1.7 too low (MgO), and seven faces' affinities 0.3 and 0.4 eV off on average, and up to 0.9 and 1.2; the surface energy is untested."}, "notes": ["The band edges are the crystal's own, and leave out the face's states in the gap.", "The cut isn't flat, but goes round some atoms.", "The cut breaks 26.3 Sr–O (2.46 to 2.84 Å) bonds per nm², for the two new faces together.", "The slab is bare and stoichiometric. A learned potential (PET-OMat) chose its cut and starting positions, from which r²SCAN relaxed it, with its middle held. A reconstruction may have been missed.", "The values leave out spin–orbit coupling.", "The remaining notes are on the crystal's structure and ground state.", "A real form can lie above another if it is made at high pressure or temperature. DFT can also misrank two forms, as r²SCAN puts rutile above anatase, and hcp Co above bcc.", "In a wide-gap oxide of Ti, V, Nb, Ta, Mo or W, the gap in r²SCAN is typically 0 to 15% below the measured edge of absorption, by our tests."], "caution": "Some of these results are doubtful; see the notes after them.", "values": {"surface_energy_J_per_m2": 0.72, "ionisation_energy_eV": 5.68, "electron_affinity_eV": 2.34, "ionisation_energy_hse06_eV": 6.44, "electron_affinity_hse06_eV": 2.08, "gap_at_face_eV": 3.21, "filled_surface_states_above_valence_top_eV": 0.14, "tensile_surface_stress_averaged_over_directions_N_per_m": 0.2, "outer_atoms_move_out_from_slab_middle_A": {"O": -0.22}}, "structure": {"cell": {"a": 7.21, "b": 5.548, "c": 10.946}, "sites": [["Sr", "4c", 0.021, 0.25, 0.2166], ["Sr", "4c", 0.3173, 0.25, 0.9149], ["W", "4c", 0.3124, 0.25, 0.5644], ["O", "4a", 0, 0, 0], ["O", "4c", 0.227, 0.25, 0.3955], ["O", "4c", 0.4594, 0.25, 0.7042], ["O", "8d", 0.1605, 0.002, 0.61]], "relaxed_in": "r²SCAN", "starting_structure": "a calculated one from the Materials Project", "slab": {"atoms": 96, "thickness_A": 21.6, "surface_cell": {"a": 5.55, "b": 10.95, "gamma": 90.0}}}, "ground_state": {"method": "r²SCAN", "program": "dft", "energy_above_hull_meV_per_atom": 13, "magnetic_order": "none"}, "notes_on_the_results": {"notes": ["Relaxed in a learned potential, the crystal itself gains a little by distorting, which may have lowered this surface energy by up to 0.05 J/m².", "Another cut of this face gives 0.77 J/m².", "The remaining notes are on the crystal's structure and ground state.", "The crystal lies 13 meV per atom above another structure of this formula, one from our own calculations in space group C2/m."]}, "run_times": {"this_property": ["The learned potential PET-OMat, first guess at the structure, which DFT may not use (32 atoms): 9 s on 4 vCPUs (Intel Xeon).", "The learned potential PET-OMat, screening and relaxations of candidate slabs, 3 runs (at most 128 atoms): from 3.6 min (1 face) to 20 min (13 faces) on 16 vCPUs (AMD EPYC), summing to 33 min.", "r²SCAN relaxation in a fixed cell, 8 runs (cell with vacuum): from 19 s (32 atoms, 9 k-points, 6 steps) to 99 s (96 atoms, 6 k-points, 9 steps) on 16 vCPUs (AMD EPYC), summing to 6.9 min.", "r²SCAN single point, 6 runs: from 20 s (32 atoms, 36 k-points) to 41 s (32 atoms, 12 k-points, cell with vacuum) on 4 vCPUs (AMD EPYC), summing to 2.8 min.", "r²SCAN single point, 9 runs (cell with vacuum): from 20 s (64 atoms, 6 k-points) to 61 s (96 atoms, 8 k-points) on 16 vCPUs (AMD EPYC), summing to 5.7 min.", "r²SCAN single point with band energies, 4 runs (cell with vacuum): from 73 s (64 atoms, 12 k-points, bands at 22 k-points) to 2.3 min (96 atoms, 8 k-points, bands at 18 k-points) on 16 vCPUs (AMD EPYC), summing to 7.5 min.", "r²SCAN single point with band energies, 2 runs (32 atoms, bands at 1 k-point): 16 s (18 k-points) and 18 s (16 k-points) on 4 vCPUs (AMD EPYC).", "HSE06 single point with band energies (32 atoms, 18 k-points, bands at 3 k-points): 41 s on 16 vCPUs (AMD EPYC).", "HSE06 single point, 4 runs (cell with vacuum): from 3.1 min (32 atoms, 6 k-points) to 24 min (64 atoms, 3 k-points) on 16 vCPUs (AMD EPYC), summing to 70 min.", "Together these used 33 vCPU-hours.", "These runs were for 4 cuts of its faces together."]}}